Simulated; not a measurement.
{"formula": "PaHBrCl", "space_group": "R3m", "property": "one free layer's structure and bands, and the energy to peel it off the crystal", "method": {"name": "r²SCAN+rVV10", "program": "dft", "known_error": "Layers with moments or a Hubbard U are all but untested against measurement, and in our tests of r²SCAN+rVV10 on others its exfoliation energies lay within the wide scatter of measurements for three crystals and 35% under the one measurement for a fourth, and of gapless layers only graphene has been compared, whose work function it put 0.3 eV too low."}, "notes": ["The layer is polar, so its work functions are for its lower face and then its upper one, by the heights in its structure.", "The layer's values leave out spin–orbit coupling.", "The free layer keeps the order of spins that it has within the crystal, and no other was tried.", "Without a Hubbard U, r²SCAN can turn an insulating oxide or halide with moments into a metal, so the real layer may have a gap.", "With f moments and little or no gap, the free layer can settle with other f orbitals filled than the crystal has, which isn't checked directly, and which probably made an exfoliation energy about 75% too large in one test.", "The shortest contact between the crystal's layers is Br–Cl.", "The layer was relaxed with about 14 Å of vacuum between its images, keeping its symmetry, and wasn't tested for distortions or unstable vibrations. Its cell is converged to about 0.3% by its stress, with any steps made between relaxations in fixed cells.", "The space group and the ground state are the bulk crystal's, as are the sizes of the errors in the later notes, though their warnings about the method hold for the layer too.", "The remaining notes are on the crystal's structure and ground state.", "Few compounds of Pa have been made, so a missing competing phase is likelier than usual.", "A partly filled 5f shell has several states in r²SCAN, and a calculation can end in one that is up to 0.1 eV per atom above the lowest, with another gap and another ranking of the magnetic orders. In our tests, r²SCAN's volumes for metals with moments on uranium, plutonium or americium ran from 6% too small to 15% too large.", "The ground state's moments on protactinium are the spins alone, without the orbital moments that spin–orbit coupling brings. The real moments on protactinium, and their order, may be quite different, and in many such metals they vanish.", "DFT can miss strong correlation in the 5f bands of protactinium, so the real states at the Fermi level may be quite different.", "Without a U, r²SCAN+rVV10 can turn an insulating oxide or halide with moments into a metal.", "r²SCAN+rVV10 can give a metal moments that are too large, or that the real one lacks, and can choose the wrong order."], "caution": "The crystal's structure or ground state is in some doubt; see the notes after the results.", "structure": {"free_layer": {"layer_group_in_its_standard_setting": "p3m1", "cell": {"a": 3.826, "b": 3.826, "gamma": 120.0}, "columns": ["element", "x", "y", "height_Å", "moment_within_its_sphere_μB"], "atoms": [["Pa", 0.3333, 0.6667, -0.095, 1.16], ["H", 0.6667, 0.3333, -0.076, 0.04], ["Br", 0.0, 0.0, 1.965, 0.0], ["Cl", 0.0, 0.0, -1.965, 0.01]], "relaxed_in": "r²SCAN+rVV10"}, "bulk_crystal": {"cell": {"a": 3.826, "c": 20.836}, "sites": [["Pa", "3a", 0, 0, 0], ["H", "3a", 0, 0, 0.3342], ["Br", "3a", 0, 0, 0.7653], ["Cl", "3a", 0, 0, 0.5771]], "relaxed_in": "r²SCAN+rVV10", "starting_structure": "a calculated one from the Alexandria database"}}, "values": {"exfoliation_energy_meV_per_Å2": 14.6, "exfoliation_energy_meV_per_atom": 46, "layer_band_gap_eV": 0.0, "layer_gap_of_one_spin_eV": 5.01, "layer_work_function_eV": [3.74, 3.67], "layer_step_in_vacuum_level_eV": 0.08, "layer_magnetic_order": "ferromagnetic", "layer_net_moment_μB_per_formula_unit": 2.0, "layer_thickness_between_outermost_nuclei_Å": 3.93, "layer_strain_when_freed_percent": 0.0, "layer_spacing_in_the_crystal_Å": 6.95, "shortest_contact_between_layers_Å": 3.75}, "ground_state": {"method": "r²SCAN+rVV10", "program": "dft", "energy_above_hull_meV_per_atom": 1, "magnetic_order": "ferromagnetic", "kind_of_order_is_decided_in_this_method": false}, "notes_on_the_results": {"notes": ["The layer's bands touch or nearly do, so in this method any gap is under 0.05 eV.", "Those are one spin's bands, and the other spin has a gap.", "The remaining notes are on the crystal's structure and ground state.", "The magnetic order is undecided, since the lowest states are too close to rank with confidence."]}, "run_times": {"this_property": ["r²SCAN+rVV10 single point, 4 runs (4 atoms, 2,250 k-points, spin-polarised): 33 to 57 s each on 16 vCPUs, summing to 2.7 min.", "r²SCAN+rVV10 single point, 2 runs (4 atoms, 225 k-points, spin-polarised, cell with vacuum): 21 to 23 s each on 4 vCPUs (Intel Xeon).", "r²SCAN+rVV10 relaxation in a fixed cell, 3 runs (4 atoms, spin-polarised): from 9 s (225 k-points, cell with vacuum, 4 steps) to 50 s (2,250 k-points, 2 steps) on 16 vCPUs, summing to 73 s.", "r²SCAN+rVV10 single point with band energies, 3 runs (4 atoms, 225 k-points, spin-polarised, cell with vacuum): from 10 s (bands at 145 k-points) to 15 s (bands at 439 k-points) on 16 vCPUs, summing to 38 s.", "r²SCAN+rVV10 single point with band energies (4 atoms, 225 k-points, bands at 17 k-points, spin-polarised, cell with vacuum): 34 s on 4 vCPUs (Intel Xeon).", "Together these used 78 vCPU-minutes."]}}